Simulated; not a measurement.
{"formula": "SrGaUO5", "space_group": "C2/c", "property": "Bader charges", "method": {"name": "r²SCAN+U (U = 1 eV on uranium), with Bader's analysis of the density", "program": "our DFT code", "known_error": "In our tests on over 100 crystals, our DFT code's and VASP's mean charges of an element differed by 0.01 e in the median, and by about 0.3 e at most, in perchlorates, where our DFT code's match a calculation with all the electrons."}, "notes": ["Sites are numbered by element in the order of the structure's list, and are given only where an element's atoms differ by 0.05 e or more.", "A Bader charge is not an oxidation state: in a salt it's usually smaller, and in an alloy it also counts how the atoms share the space.", "Our own script averages the atoms' charges, and gives any maximum of the density on a bond between two like atoms of a non-metal or metalloid to those atoms.", "The values leave out spin–orbit coupling.", "The remaining notes are on the crystal's structure and ground state.", "The ground state's moments on uranium are the spins alone, without the orbital moments that spin–orbit coupling brings. The real moments on uranium, and their order, may be quite different, or they may vanish.", "In our tests on UO₂, CeO₂ and CeF₃, the gap in r²SCAN+U was about 1 to 3 eV too narrow (against the measured gaps in Chen and Kaltsoyannis, J. Phys. Chem. C 126, 11426, 2022; Lukens et al., Chemical Science, 2023; and Itoh et al., Journal of Luminescence, 2009).", "With spin–orbit coupling a gap in r²SCAN+U is usually too narrow, so it needn't be nearer the real one than the gap without.", "r²SCAN+U can choose the wrong magnetic order, or give one to a crystal that really has none."], "structure": {"cell": {"a": 7.099, "b": 9.62, "c": 7.845, "beta": 113.23}, "sites": [["Sr", "4e", 0, 0.3367, 0.25], ["Ga", "4e", 0, 0.6837, 0.25], ["U", "4a", 0, 0, 0], ["O", "4e", 0, 0.0825, 0.25], ["O", "8f", 0.1067, 0.206, 0.6166], ["O", "8f", 0.185, 0.4403, 0.912]], "relaxed_in": "r²SCAN+U (U = 1 eV on uranium)", "starting_structure": "a calculated one from the Alexandria database"}, "values": {"mean_charges_e": {"Sr": 1.66, "Ga": 1.92, "U": 2.86, "O": -1.29}, "charges_of_unlike_sites_e": {"O1": -1.22, "O2": -1.32, "O3": -1.3}, "mean_basin_volumes_Å3": {"Sr": 17.9, "Ga": 9.2, "U": 15.3, "O": 16.1}}, "ground_state": {"method": "r²SCAN+U", "program": "our DFT code", "energy_above_hull_meV_per_atom": 20, "magnetic_order": "antiferromagnetic"}, "run_times": {"this_property": ["Our DFT code, r²SCAN+U single point with Bader charges (16 atoms, 160 k-points, spin-polarised): 83 s on 16 vCPUs (AMD EPYC)."]}}